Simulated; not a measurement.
{"formula": "LaPt2Si", "space_group": "Cmcm", "property": "electric field gradients and quadrupole couplings", "method": {"name": "r²SCAN", "program": "dft", "known_error": "In our tests on 74 crystals, 83 quadrupole couplings of various elements lay typically 10% from the measured ones, and within 25% four times in five, though small ones can be far off."}, "notes": ["Spin–orbit coupling is left out, which can move the gradients at and beside Pt. In our tests it moved some heavy elements' by next to nothing, and Bi's in Bi₂Se₃ by over half."], "caution": "Some of these results are doubtful; see the notes after them.", "structure": {"cell": {"a": 4.158, "b": 18.341, "c": 4.195}, "sites": [["La", "4c", 0, 0.1016, 0.25], ["Pt", "4c", 0, 0.4502, 0.25], ["Pt", "4c", 0, 0.7518, 0.25], ["Si", "4c", 0, 0.3201, 0.25]], "relaxed_in": "r²SCAN", "starting_structure": "a calculated one from the Open Quantum Materials Database"}, "values": {"sites": null}, "ground_state": {"method": "r²SCAN", "program": "dft", "energy_above_hull_meV_per_atom": 0, "magnetic_order": "none"}, "notes_on_the_results": {"notes": ["The gradients are for atoms at rest. Vzz is the tensor's principal value of largest size, in 10²¹ V/m², and η its asymmetry. A site's number counts its element's sites in the structure's order. None is given as a value, since a gradient at Pt didn't settle.", "At Pt1, Vzz = +43.3 along a and η = 0.93.", "The gradient at Pt2 didn't settle, since its Vzz of about −0.52 changes by 0.13 on a coarser mesh of k-points.", "By Löwdin's projections, Pt1's d orbitals hold 9.03 electrons, and dxy + dx²−y² − (dxz + dyz)/2 − dz² is −0.06, with z along the axis of Vzz. These counts move charge from anions to cations, so they compare only between sites with like neighbours, and to about 0.03 electron. A positive imbalance makes Vzz more positive, but uneven p orbitals, which aren't counted, often outweigh it.", "Vzz at other sites: La −6.81, Si −1.22 (with η = 0.82, so of unsure sign).", "At another element's site that isn't called unsure, a coarser mesh of k-points may change the gradient by up to a quarter, or by 0.04 × 10²¹ V/m² where it is small."]}, "run_times": {"this_property": ["r²SCAN single point with electric field gradients, 2 runs (8 atoms, 800 eV cutoff): 33 s (1,200 k-points) and 75 s (2,520 k-points) on 16 vCPUs (AMD EPYC).", "r²SCAN single point (8 atoms, 540 k-points): 27 s on 4 vCPUs (AMD EPYC).", "Together these used 31 vCPU-minutes."]}}